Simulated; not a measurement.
{"formula": "Y2Au4AlSi3", "space_group": "P-4m2", "property": "Mössbauer parameters", "of": {"nucleus": "197Au"}, "method": {"name": "r²SCAN", "program": "dft", "known_error": "Those of linear gold(I) were 11 to 38% too small, and those of square-planar gold(III) up to 1.9 mm/s off, most of all where the measured one is near zero."}, "notes": ["Spin–orbit coupling is left out, which can move the gradients at and beside Au. In our tests it moved some heavy elements' by next to nothing, and Bi's in Bi₂Se₃ by over half.", "The line was fitted to shifts from −1.47 to +2.45 mm/s, so one outside that range may be further off."], "structure": {"cell": {"a": 4.14, "c": 10.84}, "sites": [["Y", "2g", 0, 0.5, 0.2347], ["Au", "1a", 0, 0, 0], ["Au", "1b", 0.5, 0.5, 0], ["Au", "2g", 0, 0.5, 0.6389], ["Al", "1c", 0.5, 0.5, 0.5], ["Si", "1d", 0, 0, 0.5], ["Si", "2g", 0, 0.5, 0.8618]], "relaxed_in": "r²SCAN", "starting_structure": "a calculated one from the Alexandria database"}, "values": {"sites": {"Au1": {"isomer_shift_mm_per_s": null, "quadrupole_splitting_mm_per_s": -1.55, "Vzz_1e21_V_per_m2": -14.7, "asymmetry": 0, "Vzz_axis": "along c"}, "Au2": {"isomer_shift_mm_per_s": null, "quadrupole_splitting_mm_per_s": -1.63, "Vzz_1e21_V_per_m2": -15.4, "asymmetry": 0, "Vzz_axis": "along c"}, "Au3": {"isomer_shift_mm_per_s": null, "quadrupole_splitting_mm_per_s": -1.32, "Vzz_1e21_V_per_m2": -12.3, "asymmetry": 0.29, "Vzz_axis": "along c (towards a neighbouring Si)"}}}, "ground_state": {"method": "r²SCAN", "program": "dft", "energy_above_hull_meV_per_atom": 12, "magnetic_order": "none"}, "notes_on_the_results": {"notes": ["The parameters are for atoms at rest. Velocities are for the γ ray of 77.3 keV. The splitting has the sign of eQVzz, for the ground level's tabulated quadrupole moment Q of +547 mb (Stone, IAEA, INDC(NDS)-0833, 2021). A site's number counts its element's sites in the structure's order.", "At Au1 the isomer shift comes out as +2.16 mm/s.", "At Au2 the isomer shift comes out as +2.14 mm/s.", "At Au3 the isomer shift comes out as +4.50 mm/s.", "By Löwdin's projections in the DFT code, Au1's d orbitals hold 9.57 electrons, and dxy + dx²−y² − (dxz + dyz)/2 − dz² is +0.05, with z along the axis of Vzz; Au2's d orbitals hold 9.57 electrons, and dxy + dx²−y² − (dxz + dyz)/2 − dz² is +0.05, with z along the axis of Vzz; Au3's d orbitals hold 9.50 electrons, and dxy + dx²−y² − (dxz + dyz)/2 − dz² is +0.02, with z along the axis of Vzz. These counts move charge from anions to cations, so they compare only between sites with like neighbours, and to about 0.03 electron. A positive imbalance makes Vzz more positive, but uneven p orbitals, which aren't counted, often outweigh it.", "The isomer shift is against a source in Pt, from the density at the nucleus by a straight line that is fitted to the measured shifts of 12 sites. It misses those by nearly a fifth of their range, so the shift isn't given as a value."]}, "run_times": {"this_property": ["r²SCAN single point with electric field gradients (10 atoms, 2,250 k-points): 2.2 min on 4 vCPUs (Intel Xeon).", "r²SCAN single point with electric field gradients on a coarser k-mesh as a check (10 atoms, 968 k-points): 30 s on 4 vCPUs (AMD EPYC).", "r²SCAN single point (10 atoms, 486 k-points): 33 s on 4 vCPUs (AMD EPYC).", "Together these used 13 vCPU-minutes."]}}